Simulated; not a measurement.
{"material": "amorphous Si₇₇P₂₃ oxide", "nominal_atomic_percent": {"O": 67.9, "P": 7.38, "Si": 24.72}, "how_its_cells_were_made": "The learned potential PET-MAD-S 1.6 cooled 6 melts of about 102 atoms (starting temperature 4200 to 4500 K) at 92 to 99 K/ps, with its pressure corrected to DFT's, to 45% of their starting temperature, and then to 300 K in a few ps. VASP, in r²SCAN+rVV10 without spin, then relaxed each glass's atoms and volume at 0 K. Springs kept the hot anions from pairing. So fast a quench leaves more disorder than a real glass has, and the composition may really crystallise or unmix.", "cell": "Number 3 of 6. One cell's values scatter about the glass's.", "atoms_in_the_cell": {"O": 65, "P": 6, "Si": 25}, "structure": {"method": "A learned potential's quench, last relaxed in r²SCAN+rVV10 by our DFT code.", "cubic_cell_side_angstrom": 11.158, "positions_angstrom": {"O": [[5.76, 4.82, 8.11], [5.8, 9.41, 7.96], [7.52, 6.52, 1.24], [1.5, 1.45, 5.7], [6.8, 9.19, 5.52], [8.3, 2.85, 5.11], [4.12, 8.83, 6.01], [10.76, 0.51, 11.09], [9.34, 4.91, 0.22], [4.68, 10.4, 10.17], [3.8, 1.06, 4.44], [9.86, 4.3, 6.6], [7.3, 4.14, 10.0], [3.71, 0.76, 0.92], [0.07, 7.3, 5.04], [6.3, 4.78, 2.54], [5.17, 2.78, 5.71], [10.31, 7.12, 1.01], [6.42, 7.11, 3.47], [0.01, 11.05, 7.1], [6.34, 0.49, 5.05], [4.28, 5.21, 5.98], [3.56, 9.24, 1.14], [1.65, 1.4, 8.23], [1.67, 5.65, 6.22], [1.59, 7.52, 1.85], [2.41, 10.64, 6.73], [9.24, 0.39, 8.93], [9.85, 9.33, 10.62], [3.29, 9.07, 8.5], [10.42, 10.09, 2.05], [10.81, 6.62, 7.41], [7.38, 9.33, 10.32], [8.06, 9.27, 1.64], [8.28, 5.73, 8.03], [3.5, 5.34, 10.73], [7.73, 3.05, 1.26], [5.22, 2.96, 0.77], [1.69, 3.78, 9.62], [2.64, 3.19, 0.82], [8.64, 7.21, 10.22], [2.8, 3.31, 4.78], [7.82, 3.21, 7.58], [8.98, 6.43, 5.51], [3.64, 6.33, 8.3], [3.7, 2.15, 9.83], [8.48, 10.51, 3.9], [5.91, 10.52, 1.21], [8.58, 5.68, 3.25], [9.34, 2.55, 10.38], [9.86, 1.97, 6.94], [8.89, 8.82, 8.3], [5.85, 7.08, 6.85], [1.18, 9.64, 0.27], [1.63, 1.63, 3.18], [8.5, 10.95, 6.45], [2.4, 7.59, 10.49], [9.47, 8.1, 3.51], [1.54, 8.15, 6.78], [4.94, 7.72, 9.99], [1.02, 5.23, 0.72], [3.23, 3.24, 7.43], [5.88, 2.25, 3.16], [11.01, 5.85, 3.13], [8.13, 0.41, 0.19]], "P": [[8.89, 3.09, 6.42], [2.43, 1.84, 4.36], [7.18, 6.1, 2.75], [8.72, 8.69, 9.74], [1.39, 0.57, 6.96], [0.8, 6.82, 6.3]], "Si": [[3.63, 6.72, 9.88], [0.43, 6.37, 1.73], [4.78, 9.15, 9.18], [2.16, 4.44, 11.07], [3.84, 2.25, 0.31], [3.84, 3.68, 6.0], [8.95, 6.45, 0.46], [4.41, 10.5, 0.61], [5.68, 8.64, 6.52], [9.85, 6.64, 4.09], [7.54, 10.58, 5.2], [2.2, 8.47, 0.68], [6.28, 3.26, 1.96], [9.6, 0.43, 7.38], [9.44, 5.87, 6.92], [7.34, 10.2, 0.57], [2.59, 2.71, 8.8], [5.39, 1.67, 4.57], [9.36, 0.96, 10.43], [4.86, 5.9, 7.31], [2.85, 9.05, 6.97], [10.85, 10.15, 0.5], [7.3, 4.51, 8.44], [8.4, 3.65, 11.08], [9.13, 9.48, 2.83]]}}, "density": {"method": "The volume that VASP's r²SCAN+rVV10 gave after the learned potential's quench.", "known_error": "It was 4% from the measured density (root mean square) in 45 oxide glasses and dense films.", "g_per_cm3": 2.3}, "thermal_conductivity": {"method": "Calculated by the harmonic theory of Allen and Feldman, in r²SCAN+rVV10 without spin, by our plane-wave PAW DFT code. That relaxed the cell's atoms again at its volume, to 0.003 eV/Å, and found its force constants by perturbation theory, at 500 eV and Γ. They were interpolated to 4×4×4 wavevectors, with the long-ranged forces of the Born charges. A mode's diffusivity sums its couplings to the others by the heat flux, and we gave that sum's delta function a Gaussian's standard deviation of 1.6 meV, which is four spacings of the lower half of the modes. The modes have Bose–Einstein statistics, and the structure is frozen at every temperature. Anharmonicity, the long free paths of sound waves, any electrons' heat and a film's interfaces are left out.", "known_error": "It usually reads low, and it failed its check on films. For about 55 bulk oxide glasses at room temperature, it gave a median 0.8 of the measured value, and 0.65 to 1.1 for eight in ten. About a quarter of those were measured as diffusivities, which we multiplied by our own heat capacities. For 19 oxide and nitride films the median was 0.8 too, but that range was 0.5 to 1.6, and it predicted the changes between one laboratory's films no better than assuming none. In–Zn and In–Ga–Zn oxides read 0.45 to 0.75, and no oxide of Hf or Zr could be checked. Other temperatures are nearly unchecked, and the cold values can be much lower still, as Si₃N₄'s was at 100 K.", "at_300_k_w_per_m_k": 0.777, "along_x_y_and_z_at_300_k_w_per_m_k": [0.761, 0.832, 0.738], "by_temperature_w_per_m_k": {"100 K": 0.378, "150 K": 0.528, "200 K": 0.636, "250 K": 0.716, "300 K": 0.777, "400 K": 0.863, "500 K": 0.918, "600 K": 0.954}}, "dielectric_response": {"method": "Perturbation theory in r²SCAN+rVV10 by our DFT code, on a shifted 2×2×2 mesh, with the ions' part from the harmonic modes at Γ. One soft mode can dominate that part in a cell.", "known_error": "These weren't themselves checked against measurements. In 356 oxide cells both constants were a median 2% above those of a method in VASP, whose static constant erred by about 25% against measured oxides. That one was 1.6 to 1.8 times too high for five of nine films with much La or Zr, and only 0.4 to 0.6 of the four highest measured constants, those of Nb₂O₅, SrTa₂O₆, LaLuO₃ and a bismuth borate.", "electronic_dielectric_constant": 2.19, "static_dielectric_constant": 4.03, "mean_born_charges_e": {"O": -1.56, "P": 3.38, "Si": 3.25}}, "run_times": ["r²SCAN+rVV10 relaxation, perturbation theory with a field and Allen–Feldman sums in our DFT code (96 atoms): 392 s on 16 vCPUs (AMD EPYC)."]}